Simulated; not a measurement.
{"formula": "CeBiFe2O6", "space_group": "Pc", "property": "magnetic ground state among collinear orders", "method": {"name": "r²SCAN+U (U = 1 eV on Ce and 2.5 eV on Fe)", "program": "dft", "known_error": "On oxides and halides with a U in our tests, it told rightly whether a magnet has a net moment or is an antiferromagnet in 158 of 184, missed measured ordered moments by 0.3 μB on average, and gave an order to 10 of 11 that really have none."}, "notes": ["The moments are spins alone, and a site's is that within a sphere whose radius is about 0.4 of its atom's shortest bond.", "A label such as Fe1 counts that element's sites, in the structure's order.", "The values with spin–orbit coupling rest on a further run, with no atom moved and the spins started along c. All the others leave it out. A small change in Ce's spin doesn't show that the coupling matters little.", "In our tests on oxides, the gap in r²SCAN with a U missed measured ones by 0.5 eV on average, and was about as often too wide as too narrow.", "With spin–orbit coupling a gap in r²SCAN+U is usually too narrow, so it needn't be nearer the real one than the gap without."], "caution": "Some of these results are doubtful; see the notes after them.", "values": {"magnetic_order": "ferrimagnetic", "kind_of_order_is_decided_in_this_method": true, "net_moment_μB_per_formula_unit": 1.0, "magnetisation_T": 0.096, "site_moments_μB": {"Ce": 0.94, "Fe1": 3.91, "Fe2": -3.92}, "with_spin_orbit": {"sizes_of_spin_moments_μB": {"Ce": 0.93, "Fe": 3.91}, "net_spin_moment_μB_per_formula_unit": 0.99}, "without_it_on_the_same_k_points": {"sizes_of_spin_moments_μB": {"Ce": 0.94, "Fe": 3.92}, "net_spin_moment_μB_per_formula_unit": 1.0}, "list_of_orders": [{"order": "the ground state's order (spins opposed in all of the Fe1–Fe2 pairs at 3.93 Å, none of the Fe1–Fe1 pairs at 5.54 Å and all of the Ce–Fe2 pairs at 3.22 Å)", "energy_meV_per_magnetic_atom": -148}, {"order": "spins opposed in all of the Fe1–Fe2 pairs at 3.93 Å, none of the Fe1–Fe1 pairs at 5.54 Å and none of the Ce–Fe2 pairs at 3.22 Å", "energy_meV_per_magnetic_atom": -139}, {"order": "spins opposed in 2/3 of the Fe1–Fe2 pairs at 3.93 Å, none of the Fe1–Fe1 pairs at 5.54 Å and all of the Ce–Fe2 pairs at 3.22 Å", "energy_meV_per_magnetic_atom": -108}, {"order": "Ce opposed to Fe (spins opposed in none of the Fe1–Fe2 pairs at 3.93 Å, none of the Fe1–Fe1 pairs at 5.54 Å and all of the Ce–Fe2 pairs at 3.22 Å)", "energy_meV_per_magnetic_atom": -18.4}, {"order": "parallel spins", "energy_meV_per_magnetic_atom": 0}]}, "structure": {"cell": {"a": 5.468, "b": 5.642, "c": 9.557, "beta": 124.72}, "sites": [["Ce", "2a", 0, 0.2061, 0], ["Bi", "2a", 0.4951, 0.303, 0.485], ["Fe", "2a", 0.2615, 0.2472, 0.7515], ["Fe", "2a", 0.7628, 0.2485, 0.2515], ["O", "2a", 0.051, 0.4405, 0.2266], ["O", "2a", 0.1063, 0.2252, 0.5044], ["O", "2a", 0.4389, 0.2764, 0.0048], ["O", "2a", 0.5153, 0.0442, 0.2994], ["O", "2a", 0.6088, 0.4596, 0.8011], ["O", "2a", 0.9295, 0.0461, 0.7114]], "relaxed_in": "r²SCAN+U (U = 1 eV on Ce and 2.5 eV on Fe)", "starting_structure": "a calculated one from the Alexandria database"}, "ground_state": {"method": "r²SCAN+U", "program": "dft", "energy_above_hull_meV_per_atom": 40}, "notes_on_the_results": {"notes": ["By their coarse meshes of k-points, the list's energies can be several meV off.", "The crystal's relaxation moved far from the starting structure.", "The crystal's relaxation began in space group P2_1/c with 20 atoms in the primitive cell, and didn't keep that symmetry.", "Fe spins are opposed in all of the Fe1–Fe2 pairs at 3.93 Å and in none of the Fe1–Fe1 pairs at 5.47 Å. The pairs of Fe spins that O bridges at over 140° are Fe–O–Fe at 3.93 Å (150 to 154°), all opposed.", "This is the lowest state found from 34 collinear starts. The list's distances and energies, per Ce or Fe atom, are from rougher runs with fewer k-points, on one structure close to the final one. With the two compared states relaxed and with the full k-points, this state lies 142 meV per Ce or Fe atom below parallel spins. The list leaves out further states, from −105 up. In the list, the state at 0 is a metal.", "Parallel spins gain 12.7 meV per Ce or Fe atom when they are relaxed from the opposed order's symmetrised structure and larger moments. That shifts atoms by up to 0.23 Å, and the gain includes any tilts or other moves that come with it. The comparison of the orders is with that state.", "The electrons with a U may settle in several states, and this is the lowest that a search found in this cell. The moment on Ce is the spin alone, without the orbital moment, which opposes the spin and is usually larger. A run that starts from free atoms' orbitals, with high parallel spins, ends instead in a metal. That lies 3 meV per atom above the lowest state that a search of the orbitals finds, with both on a starting guess that a learned potential had relaxed and DFT hadn't."]}}